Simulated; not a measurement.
{"formula": "K2CdI4", "space_group": "P2_1/m", "property": "relaxed structure and formation energy", "method": {"name": "r²SCAN+rVV10", "program": "our DFT code"}, "notes": ["A learned potential took the relaxation's first steps, and DFT finished it. No distortion of lower symmetry was looked for, except any that an order of spins or orbitals brings, so the crystal may be unstable against one.", "The values with spin–orbit coupling rest on a further run, with no atom moved. All the others leave it out. In our tests on six compounds, our DFT code and VASP differed by 0.01 eV per atom on average in the coupling's effect on the formation energy.", "The hull is built from a list of measured and predicted phases of these elements, in the same method. Most of those were relaxed by a learned potential and then loosely by DFT, which in a few left the potential's cell as it was.", "A label such as K1 counts that element's sites, in the structure's order.", "The formation energy is relative to bcc K, hcp Cd and solid I₂.", "The gap of a halide in r²SCAN+rVV10 is typically 25 to 35% too narrow, by our tests.", "With spin–orbit coupling a gap in r²SCAN+rVV10 is usually too narrow, so it needn't be nearer the real one than the gap without."], "values": {"formation_energy_eV_per_atom": -1.258, "energy_above_hull_meV_per_atom": 15, "cohesive_energy_eV_per_atom": 2.54, "band_gap_eV": 3.28, "gap_is_direct": true, "least_direct_gap_eV": 3.28, "density_g_per_cm3": 3.96, "volume_Å3_per_atom": 41.81, "magnetic_order": "none", "formation_energy_with_spin_orbit_eV_per_atom": -1.244, "band_gap_with_spin_orbit_eV": 3.05, "least_direct_gap_with_spin_orbit_eV": 3.05, "dimensions_of_bonding": 3, "is_polar": false, "nearest_neighbours_Å": {"Cd–I": 2.77, "K–I": 3.5}, "neighbours": {"K1": "6 I (2 at 3.52, 2 at 3.57 and 2 at 3.58 Å) [KI₆ trigonal prism]", "K2": "6 I (1 at 3.50, 1 at 3.51 and 4 at 3.58 Å) [KI₆ trigonal prism]", "Cd": "4 I (1 at 2.77, 1 at 2.78 and 2 at 2.81 Å) [CdI₄ tetrahedron, angles 98 to 116°]", "I1": "1 Cd at 2.77 Å and 2 K at 3.51 and 3.52 Å", "I2": "1 Cd at 2.78 Å and 2 K at 3.50 and 3.52 Å", "I3": "1 Cd at 2.81 Å and 4 K (1 at 3.57 and 3 at 3.58 Å)"}, "lowest_mixture_of_other_formulas": [{"formula": "KCdI3", "space_group": "Pnma", "share_of_atoms": 0.714, "formation_energy_eV_per_atom": -1.106, "structure_is_by_analogy": true}, {"formula": "KI", "space_group": "Fm-3m", "share_of_atoms": 0.286, "formation_energy_eV_per_atom": -1.693, "structure_is_from": "the Materials Project"}], "energy_above_that_mixture_meV_per_atom": 15}, "structure": {"cell": {"a": 7.99, "b": 8.163, "c": 9.396, "beta": 107.24}, "sites": [["K", "2e", 0.2298, 0.25, 0.0603], ["K", "2e", 0.2313, 0.25, 0.5555], ["Cd", "2e", 0.7649, 0.25, 0.1908], ["I", "2e", 0.5759, 0.25, 0.3954], ["I", "2e", 0.569, 0.25, 0.8922], ["I", "4f", -0.0069, 0.0093, 0.7482]], "relaxed_in": "r²SCAN+rVV10", "before_relaxation": {"source": "a calculated one, made by putting other elements into a structure from the Materials Project or the Crystallography Open Database and relaxing it with the learned potential PET-OMat", "space_group": "P2_1/m", "cell": {"a": 8.27, "b": 8.543, "c": 9.745, "beta": 107.09}, "sites": [["K", "2e", 0.2224, 0.25, 0.058], ["K", "2e", 0.2319, 0.25, 0.5573], ["Cd", "2e", 0.759, 0.25, 0.1916], ["I", "2e", 0.5653, 0.25, 0.3846], ["I", "2e", 0.5658, 0.25, 0.9021], ["I", "4f", 0.0058, 0.0029, 0.7484]]}}, "notes_on_the_results": {"notes": ["Another structure of this formula, one built by analogy with a form of Cs₂HgI₄, in space group P2_1, lies 6 meV per atom below the crystal. That structure has a formation energy of −1.264 eV per atom and 41.5 Å³ per atom, and is listed with 14 atoms in its primitive cell. On its own mesh of k-points, that structure's gap is 3.4 eV in r²SCAN+rVV10.", "The relaxed crystal is itself among the listed phases, one built by analogy with a form of K₂ZnI₄.", "No moments survive from a start with parallel spins.", "The band gap is direct, at Γ."], "on_the_method": {"known_error": "On compounds with a large volume per atom in our tests, it missed measured formation enthalpies by 0.06 eV per atom and volumes by 1.7% on average. Its competing phases and elements may have used any of our builds. Put on one zero, their energies agreed within 0.13 meV per atom in nine of ten, but about one magnetic run in fifty ended in another state."}}, "run_times": {"relaxation_and_ground_state": ["The learned potential PET-MAD, first guess at the structure, which DFT may not use (14 atoms): 13 s on 4 vCPUs (Intel Xeon).", "Our DFT code, r²SCAN+rVV10 single point (14 atoms, 3×3×3 k-mesh, spin-polarised): 14 s on 16 vCPUs (Intel Xeon).", "Our DFT code, r²SCAN+rVV10 single point (14 atoms, 12 k-points): 14 s on 4 vCPUs (Intel Xeon).", "Our DFT code, r²SCAN+rVV10 relaxation, 2 runs (14 atoms): 8 s (72 k-points, 2 steps) and 10 s (3×3×3 k-mesh, 7 steps) on 16 vCPUs (AMD EPYC).", "Our DFT code, r²SCAN+rVV10 single point with band energies (14 atoms, 3×3×3 k-mesh, bands at 55 k-points): 8 s on 16 vCPUs (AMD EPYC).", "Our DFT code, r²SCAN+rVV10 single point with band energies (14 atoms, 3×3×3 k-mesh, bands at 5 k-points): 26 s on 4 vCPUs (Intel Xeon).", "Our DFT code, r²SCAN+rVV10+SOC single point with band energies, 2 runs (14 atoms, 12 k-points): 24 s (with a search for the band edges over many further k-points) and 41 s (bands at 13 k-points) on 16 vCPUs (Intel Xeon).", "Together these used 32 vCPU-minutes."]}}